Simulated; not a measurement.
{"formula": "Pr3AlC", "space_group": "Pm-3m", "property": "orbital make-up of the electronic states", "method": {"name": "r²SCAN, with Löwdin's projections of the states", "program": "our DFT code", "known_error": "In our tests on 61 crystals, our DFT code and VASP agreed within 0.05 eV on a centre and 1 point on a share nine times in ten, but another choice of orbitals often changes a share by 10 to 60% of itself, and typically moves a centre by 0.1 eV, or by 0.3 for an early metal's d and 0.7 for a metal's p."}, "notes": ["Our DFT code projects the states on free atoms' orbitals, made orthogonal by Löwdin's method, and our own script averages over energy, so counts and shares are approximate.", "A shell's centre is the mean energy of the middle 80% of its filled states, over all its element's atoms, and its marks are the means around their 10% and 90% points. Its count includes its share of the bonds, so a formally empty shell has one too.", "Energies are from the Fermi level, and states are counted down to −17 eV. A shell may have gaps between its marks, so its centre is a mean and needn't be a level. Weight in a distant band can pull a mark far out, and the centre too.", "Densities of states are of both spins, and are converged to about 5%, except beside narrow peaks and in dips. Those at the Fermi level are averaged over about 0.1 eV, so beside a steep edge they take in its tail.", "The rest of the states lies in shells that aren't named, such as most elements' outer s, or in no orbital, as between the atoms. Most metals' empty p shells aren't projected on, so their neighbours' counts and shares take in part of that weight.", "The d shell of Pr is wide enough to take in part of the neighbours' states, so its weight in the filled states and at the Fermi level can be too high.", "The remaining notes are on the crystal's structure and ground state.", "Pr is calculated as trivalent, with its 4f electrons held in the core, so their moment and levels are left out. Its PAW file is pslibrary's, regenerated with an added f projector that was set by agreement with VASP."], "values": {"filled_shells": {"Pr 5d": {"electrons_per_atom": 2.0, "centre_eV": -1.5, "lower_mark_eV": null, "upper_mark_eV": -0.4}, "Al 3p": {"electrons_per_atom": 2.5, "centre_eV": -0.85, "lower_mark_eV": -1.9, "upper_mark_eV": -0.3}, "C 2p": {"electrons_per_atom": 3.1, "centre_eV": -1.72, "lower_mark_eV": -2.9, "upper_mark_eV": -0.6}}, "states_at_the_fermi_level_per_eV_per_atom": 0.4, "mean_states_per_eV_per_atom_in_ranges_from_the_fermi_level": {"−1.5 to 0 eV": 1.04, "−0.3 to 0 eV": 0.38, "0 to 0.3 eV": 0.48, "0 to 1.5 eV": 0.49}, "shares_at_the_fermi_level_percent": {"Pr 5d": 48, "Al 3p": 24, "C 2p": 22, "the rest": 6}, "states_at_the_fermi_level_per_eV_per_atom_of_its_element": {"Pr 5d": 0.32, "Al 3p": 0.48, "C 2p": 0.44}}, "structure": {"cell": {"a": 5.154}, "sites": [["Pr", "3c", 0, 0.5, 0.5], ["Al", "1a", 0, 0, 0], ["C", "1b", 0.5, 0.5, 0.5]], "relaxed_in": "r²SCAN", "starting_structure": "a calculated one from the Materials Project"}, "ground_state": {"method": "r²SCAN", "program": "our DFT code", "energy_above_hull_meV_per_atom": 36, "magnetic_order_without_4f_moments": "none"}, "notes_on_the_results": {"notes": ["Part of Pr 5d lies far down, among the s bands, which pull its lower mark down to −5.4 eV, so that isn't given as a value.", "Within 1.5 eV of the Fermi level the density of states, per eV and atom and averaged over about 0.1 eV, is highest (1.61) at −0.95 eV. It stays above half of that from −1.23 to −0.33 eV. Within 1.5 eV of the Fermi level it is lowest (0.30) at −0.05 eV."]}, "run_times": {"this_property": ["Our DFT code, r²SCAN single point with density of states (5 atoms, 7×7×7 k-mesh, 13×13×13 k-mesh for the density of states): 13 s on 4 vCPUs (AMD EPYC)."]}}